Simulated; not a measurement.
{"formula": "MgPd2Zn", "space_group": "P4/mmm", "property": "electric field gradients and quadrupole couplings", "method": {"name": "r²SCAN", "program": "our DFT code", "known_error": "In our tests on 74 crystals, 83 quadrupole couplings of various elements lay typically 10% from the measured ones, and within 25% four times in five, though small ones can be far off."}, "notes": ["The gradients are for atoms at rest. Vzz is the tensor's principal value of largest size. A coupling is the size of eQVzz/h, for the isotope's tabulated quadrupole moment Q (Stone, IAEA, INDC(NDS)-0833, 2021).", "The gradient at Pd is what is left of large parts that cancel. In our repeats of gradients over 0.3 × 10²¹ V/m² that passed our other checks, our DFT code's and VASP's sizes differed by over a quarter at 3 of 36 sites of Pd and 12 of 55 of Pt."], "caution": "Some of these results are doubtful; see the notes after them.", "values": {"sites": {"Mg": {"Vzz_1e21_V_per_m2": -0.42, "asymmetry": 0.0, "isotope": "25Mg", "quadrupole_coupling_size_MHz": 2.02, "highest_NQR_line_MHz": 0.607}, "Pd": {"Vzz_1e21_V_per_m2": 3.74, "asymmetry": 0.0, "isotope": "105Pd", "quadrupole_coupling_size_MHz": 59.7, "highest_NQR_line_MHz": 17.9}, "Zn": {"Vzz_1e21_V_per_m2": -2.07, "asymmetry": 0.0, "Vzz_axis": "along c", "isotope": "67Zn", "quadrupole_coupling_size_MHz": 6.1, "highest_NQR_line_MHz": 1.83}}}, "structure": {"cell": {"a": 2.965, "c": 6.726}, "sites": [["Mg", "1a", 0, 0, 0], ["Pd", "2h", 0.5, 0.5, 0.2645], ["Zn", "1b", 0, 0, 0.5]], "relaxed_in": "r²SCAN", "starting_structure": "a calculated one from the Open Quantum Materials Database"}, "ground_state": {"method": "r²SCAN", "program": "our DFT code", "energy_above_hull_meV_per_atom": 14, "magnetic_order": "none"}, "notes_on_the_results": {"notes": ["At Mg and Pd, a coarser mesh of k-points may change the gradient by up to a quarter, or by 0.04 × 10²¹ V/m² where it is small.", "The remaining notes are on the crystal's structure and ground state.", "The crystal lies 14 meV per atom above another structure of this formula, one from OQMD in space group P4/mmm too but with its atoms arranged differently."]}, "run_times": {"this_property": ["Our DFT code, r²SCAN single point with electric field gradients (4 atoms, 17,248 k-points): 16 s on 16 vCPUs (AMD EPYC).", "Our DFT code, r²SCAN single point with electric field gradients (4 atoms, 6,400 k-points): 25 s on 4 vCPUs (AMD EPYC).", "Together these used 5.9 vCPU-minutes."]}}